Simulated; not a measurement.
{"formula": "TlRe6Se8Cl3", "space_group": "P-1", "property": "orbital make-up of the electronic states", "method": {"name": "r²SCAN, with Löwdin's projections of the states", "program": "our DFT code", "known_error": "In our tests on 61 crystals, our DFT code and VASP agreed within 0.05 eV on a centre and 1 point on a share nine times in ten, but another choice of orbitals often changes a share by 10 to 60% of itself, and typically moves a centre by 0.1 eV, or by 0.3 for an early metal's d and 0.7 for a metal's p."}, "notes": ["Our DFT code projects the states on free atoms' orbitals, made orthogonal by Löwdin's method, and our own script averages over energy, so counts and shares are approximate.", "A shell's centre is the mean energy of the middle 80% of its filled states, over all its element's atoms, and its marks are the means around their 10% and 90% points. Its count includes its share of the bonds, so a formally empty shell has one too.", "The shares of the highest filled and the lowest empty state are means over any states that are degenerate with them. Those within 0.3 eV can differ, since a flatter band nearby can outweigh that state.", "The rest of the states lies in shells that aren't named, such as most elements' outer s, or in no orbital, as between the atoms. Most metals' empty p shells aren't projected on, so their neighbours' counts and shares take in part of that weight.", "These states are calculated without spin–orbit coupling, which would split Re 5d, Se 4p and Tl 6p.", "The remaining notes are on the crystal's structure and ground state.", "The gap in r²SCAN is typically 20 to 30% too narrow, by our tests."], "values": {"filled_shells": {"Tl 6s": {"electrons_per_atom": 2.0, "centre_eV": -4.19, "lower_mark_eV": -5.7, "upper_mark_eV": -1.7}, "Tl 6p": {"electrons_per_atom": 0.7, "centre_eV": null, "lower_mark_eV": null, "upper_mark_eV": -0.9}, "Re 5d": {"electrons_per_atom": 5.6, "centre_eV": -2.97, "lower_mark_eV": -5.6, "upper_mark_eV": -0.6}, "Se 4p": {"electrons_per_atom": 4.3, "centre_eV": -2.89, "lower_mark_eV": -5.6, "upper_mark_eV": -0.6}, "Cl 3p": {"electrons_per_atom": 5.4, "centre_eV": -2.77, "lower_mark_eV": -4.7, "upper_mark_eV": -0.8}}, "shares_within_0.3_eV_of_the_valence_band_top_percent": {"Re 5d": 53, "Se 4p": 38, "Cl 3p": 4, "the rest": 4}, "shares_within_0.3_eV_of_the_conduction_band_bottom_percent": {"Re 5d": 73, "Se 4p": 16, "Cl 3p": 3, "Tl 6p": 1, "the rest": 7}, "shares_of_the_highest_filled_state_percent": {"Se 4p": 52, "Re 5d": 41, "Cl 3p": 3, "the rest": 3}, "shares_of_the_lowest_empty_state_percent": {"Re 5d": 74, "Se 4p": 15, "Cl 3p": 2, "Tl 6p": 2, "the rest": 7}}, "structure": {"cell": {"a": 9.093, "b": 9.108, "c": 11.182, "alpha": 90.56, "beta": 109.67, "gamma": 94.63}, "sites": [["Tl", "2i", 0.0461, 0.3579, 0.1427], ["Re", "2i", 0.1406, 0.0506, 0.6503], ["Re", "2i", 0.3004, 0.2581, 0.815], ["Re", "2i", 0.3026, 0.2617, 0.5817], ["Re", "2i", 0.3907, 0.992, 0.8366], ["Re", "2i", 0.3926, 0.9916, 0.6035], ["Re", "2i", 0.4426, 0.8006, 0.2318], ["Se", "2i", 0.0626, 0.3111, 0.6329], ["Se", "2i", 0.1437, 0.0474, 0.8765], ["Se", "2i", 0.1559, 0.0557, 0.4207], ["Se", "2i", 0.2316, 0.7943, 0.6747], ["Se", "2i", 0.3693, 0.0635, 0.2139], ["Se", "2i", 0.4462, 0.7872, 0.4585], ["Se", "2i", 0.4486, 0.7879, 0.0078], ["Se", "2i", 0.463, 0.455, 0.7457], ["Cl", "2i", 0.17, 0.7029, 0.1569], ["Cl", "2i", 0.2372, 0.4327, 0.9519], ["Cl", "2i", 0.2478, 0.4404, 0.4202]], "relaxed_in": "r²SCAN", "starting_structure": "a calculated one from the Materials Project"}, "ground_state": {"method": "r²SCAN", "program": "our DFT code", "energy_above_hull_meV_per_atom": 0, "magnetic_order": "none"}, "notes_on_the_results": {"notes": ["Part of Tl 6p lies far down, among the s bands, which pull its lower mark down to −15.2 eV, and can pull its centre too, which comes out at −5.50 eV, so neither is given as a value.", "Energies are from the valence-band top, and states are counted down to −12 eV, or −17 for Tl 6s, Tl 6p, Se 4p and Cl 3p. A shell may have gaps between its marks, so its centre is a mean and needn't be a level. Weight in a distant band can pull a mark far out, and the centre too."]}, "run_times": {"this_property": ["Our DFT code, r²SCAN single point with density of states (36 atoms, 3×3×3 k-mesh, 252-point k-mesh for the density of states): 6.6 min on 16 vCPUs (AMD EPYC)."]}}